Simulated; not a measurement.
{"formula": "CoNi5Al6", "space_group": "Cmmm", "property": "orbital make-up of the electronic states", "method": {"name": "r²SCAN, with Löwdin's projections of the states", "program": "our DFT code", "known_error": "In our tests on 61 crystals, our DFT code and VASP agreed within 0.05 eV on a centre and 1 point on a share nine times in ten, but another choice of orbitals often changes a share by 10 to 60% of itself, and typically moves a centre by 0.1 eV, or by 0.3 for an early metal's d and 0.7 for a metal's p."}, "notes": ["Our DFT code projects the states on free atoms' orbitals, made orthogonal by Löwdin's method, and our own script averages over energy, so counts and shares are approximate.", "A shell's centre is the mean energy of the middle 80% of its filled states, over all its element's atoms, and its marks are the means around their 10% and 90% points. Its count includes its share of the bonds, so a formally empty shell has one too.", "Energies are from the Fermi level, and states are counted down to −12 eV, or −17 for Al 3p. A shell may have gaps between its marks, so its centre is a mean and needn't be a level. Weight in a distant band can pull a mark far out, and the centre too.", "Densities of states are of both spins, and are converged to about 5%, except beside narrow peaks and in dips. Those at the Fermi level are averaged over about 0.1 eV, so beside a steep edge they take in its tail.", "The rest of the states lies in shells that aren't named, such as most elements' outer s, or in no orbital, as between the atoms. Most metals' empty p shells aren't projected on, so their neighbours' counts and shares take in part of that weight.", "The remaining notes are on the crystal's structure and ground state.", "r²SCAN puts the magnetic metals Cr, Fe and Co too low in energy beside many of their compounds, so one that has been made can seem unstable, most of all where that element is among its competing phases.", "r²SCAN can give a metal moments that are too large, or that the real one lacks, and can choose the wrong order."], "structure": {"cell": {"a": 4.051, "b": 12.144, "c": 5.728}, "sites": [["Co", "2a", 0, 0, 0], ["Ni", "2d", 0, 0, 0.5], ["Ni", "4i", 0, 0.3329, 0], ["Ni", "4j", 0, 0.3321, 0.5], ["Al", "4l", 0, 0.5, 0.2498], ["Al", "8n", 0, 0.1662, 0.2498]], "relaxed_in": "r²SCAN", "starting_structure": "a calculated one from the Alexandria database"}, "values": {"filled_shells": {"Co 3d": {"electrons_per_atom": 8.0, "centre_eV": -2.4, "lower_mark_eV": -4.4, "upper_mark_eV": -1.1}, "Ni 3d": {"electrons_per_atom": 9.0, "centre_eV": -2.48, "lower_mark_eV": -4.2, "upper_mark_eV": -1.2}, "Al 3p": {"electrons_per_atom": 2.4, "centre_eV": -4.58, "lower_mark_eV": -8.5, "upper_mark_eV": -1.3}}, "states_at_the_fermi_level_per_eV_per_atom": 0.36, "mean_states_per_eV_per_atom_in_ranges_from_the_fermi_level": {"−1.5 to 0 eV": 0.5, "−0.3 to 0 eV": 0.38, "0 to 0.3 eV": 0.35, "0 to 1.5 eV": 0.29}, "shares_at_the_fermi_level_percent": {"Ni 3d": 48, "Al 3p": 29, "Co 3d": 10, "the rest": 13}, "states_at_the_fermi_level_per_eV_per_atom_of_its_element": {"Co 3d": 0.42, "Ni 3d": 0.41, "Al 3p": 0.21}}, "ground_state": {"method": "r²SCAN", "program": "our DFT code", "energy_above_hull_meV_per_atom": 4, "magnetic_order": "antiferromagnetic"}, "notes_on_the_results": {"notes": ["Within 1.5 eV of the Fermi level the density of states, per eV and atom and averaged over about 0.1 eV, is highest (1.03) at the lower end of that range. Within 1.5 eV of the Fermi level it is lowest (0.18) at the upper end of that range."]}, "run_times": {"this_property": ["Our DFT code, r²SCAN single point with density of states (24 atoms, 162 k-points, 1,152-point k-mesh for the density of states, spin-polarised): 2.7 min on 16 vCPUs (AMD EPYC)."]}}